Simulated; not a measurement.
{"formula": "Ce3Pu2TaN6", "space_group": "C2/m", "property": "band gap", "method": {"name": "HSE06, without phonons or spin–orbit coupling", "program": "dft", "known_error": "In our tests HSE06 left no gap in two magnets that are measured to have one of about 1 eV or more."}, "notes": ["The calculation keeps the crystal's symmetry, so it could miss a gap that needs orbitals or charges to order, or atoms to pair.", "The remaining notes are on the crystal's structure and ground state.", "r²SCAN leaves the 4f electron of trivalent Ce at the Fermi level, which can make an insulator a metal. A partly filled 4f shell has several states in r²SCAN, and a calculation can end in one that is up to 0.1 eV per atom above the lowest.", "A partly filled 5f shell has several states in r²SCAN, and a calculation can end in one that is up to 0.1 eV per atom above the lowest, with another gap and another ranking of the magnetic orders. In our tests, r²SCAN's volumes for metals with moments on plutonium ran from 6% too small to 10% too large.", "The ground state's moments on plutonium are the spins alone, without the orbital moments that spin–orbit coupling brings. The real moments on plutonium, and their order, may be quite different, and in many such metals they vanish.", "DFT can miss strong correlation in the 5f bands of plutonium, so the real states at the Fermi level may be quite different.", "r²SCAN can give a metal moments that are too large, or that the real one lacks, and can choose the wrong order."], "values": {"band_gap_eV": 0.0}, "structure": {"cell": {"a": 5.97, "b": 10.311, "c": 6.004, "beta": 109.51}, "sites": [["Ce", "2a", 0, 0, 0], ["Ce", "4g", 0, 0.3322, 0], ["Pu", "4h", 0, 0.167, 0.5], ["Ta", "2d", 0, 0.5, 0.5], ["N", "4i", 0.2717, 0, 0.7283], ["N", "8j", 0.2245, 0.3489, 0.7204]], "relaxed_in": "r²SCAN", "starting_structure": "a calculated one from the Alexandria database"}, "ground_state": {"method": "r²SCAN", "program": "dft", "energy_above_hull_meV_per_atom": 27, "band_gap_eV": 0.0, "band_gap_with_spin_orbit_eV": 0.0, "magnetic_order": "ferrimagnetic"}, "notes_on_the_results": {"notes": ["Neither spin has a gap at the Fermi level in HSE06."]}, "run_times": {"this_property": ["HSE06 single point with band energies, unfinished (24 atoms, 54 k-points, bands at 10 k-points, spin-polarised): 5.0 h on 16 vCPUs (Intel Xeon).", "PBEsol+U single point, 3 runs (24 atoms, 8 k-points, spin-polarised): 63 s to 8.2 min each on 4 vCPUs (Intel Xeon), summing to 10 min.", "PBEsol+U search for the lowest filling of the orbitals (24 atoms, 8 k-points, spin-polarised, light settings): 7.4 min on 4 vCPUs (Intel Xeon).", "HSE06 single point with band energies (24 atoms, 54 k-points, bands at 10 k-points, spin-polarised): 22 min on 32 vCPUs (Intel Xeon).", "HSE06 single point with band energies, with its SCF unconverged, 2 runs (24 atoms, 54 k-points, bands at 10 k-points, spin-polarised): 11 to 24 min each on 32 vCPUs (Intel Xeon).", "Together these used 112 vCPU-hours."]}}